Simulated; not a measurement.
{"formula": "PdSn", "space_group": "Pnma", "property": "core-level binding energy in X-ray photoemission", "of": {"line": "Pd 3d5/2"}, "method": {"name": "HSE06 without the valence electrons' spin–orbit coupling, with a core electron lifted to the Fermi level on one atom in a supercell of 32 atoms, and the valence electrons relaxed (ΔSCF)", "program": "dft", "known_error": "In our tests without moments, this calculation in HSE06 put 15 measured lines of elements past Ti too low by 0.4 to 2.8 eV, so only differences between one element's crystals should be set against measurements."}, "notes": ["The energies are the calculation's own, with no measured line to set their scale. In the supercell, the DFT code's search for a lower state of the electrons was off. Satellites, vibrations and surfaces are left out."], "caution": "The crystal's structure or ground state is in some doubt; see the notes after the results.", "structure": {"cell": {"a": 6.095, "b": 3.945, "c": 6.478}, "sites": [["Pd", "4c", 0.009, 0.25, 0.1924], ["Sn", "4c", 0.1927, 0.25, 0.5916]], "relaxed_in": "r²SCAN", "starting_structure": "a measured one from the Crystallography Open Database"}, "values": {"binding_energy_from_the_fermi_level_eV": 334.62, "counted_from": "the Fermi level"}, "ground_state": {"method": "r²SCAN", "program": "dft", "energy_above_hull_meV_per_atom": 0, "magnetic_order": "none"}, "notes_on_the_results": {"notes": ["The same calculation in plain r²SCAN gives 336.92 eV. Part of that difference is the core's own, and alike in all of the element's crystals.", "The remaining notes are on the crystal's structure and ground state.", "Learned potentials relaxed some other structures of this formula and put them higher, and DFT didn't calculate them, so one may still be lower."]}, "run_times": {"this_property": ["HSE06 single point (8 atoms, 180 k-points): 1.7 min on 16 vCPUs (AMD EPYC).", "HSE06 ΔSCF core-level binding energy from a ground state and a spin-polarised core-hole run (32 atoms, 45 k-points): 24 min on 32 vCPUs (AMD EPYC).", "r²SCAN single point (8 atoms, 180 k-points): 13 s on 4 vCPUs (AMD EPYC).", "r²SCAN ΔSCF core-level binding energy from a ground state and a spin-polarised core-hole run (32 atoms, 45 k-points): 1.9 min on 16 vCPUs (AMD EPYC).", "Together these used 14 vCPU-hours."]}}